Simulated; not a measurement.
{"formula": "GeO2", "space_group": "Pbcn", "property": "point defect", "of": {"defect": "Ga on Ge's site"}, "method": {"name": "HSE06 supercell at one k-point, with the atoms held where r²SCAN left them after a search in PBEsol, and corrected for its size", "program": "VASP 6.6.1, with our DFT code for the band gap and the permittivities, and pydefect 0.10.1 for the correction", "known_error": "Only two deep acceptors' levels were checked, which were 0.06 and 0.13 eV deeper than measured; it binds localised holes less deeply than our study in r²SCAN, by up to 2 eV in the widest gaps."}, "notes": ["Charges from +1 to −1 were calculated, in a supercell of 96 atoms whose images lie 10.1 Å apart. There, at one mean-value k-point, away from Γ, VASP relaxed seven defect structures with PBEsol, and then, with r²SCAN, the best at each charge that the defect held. A relaxation stops, often at its first step in the second functional, once it is predicted to gain under 4 meV more in the first or 8 meV in the second, and that gain is counted. One that runs out of steps may have up to 50 meV left. The size correction (after Kumagai and Oba) uses a static permittivity of 12.0 to 13.7 by axis.", "Only the nearest neighbours are listed, so longer bonds may be left out.", "The remaining notes are on the crystal's structure and ground state.", "The gap in r²SCAN is typically 20 to 30% too narrow, by our tests."], "caution": "Some of these results are doubtful; see the notes after them.", "values": {"host_band_gap_eV": 3.98, "stable_charges": [0, -1], "further_charges_may_be_stable": true, "transition_levels": [{"charges": "0/-1", "above_valence_band_eV": 0.78, "below_conduction_band_eV": 3.2}]}, "structure": {"cell": {"a": 4.31, "b": 5.326, "c": 4.771}, "sites": [["Ge", "4c", 0, 0.1578, 0.25], ["O", "8d", 0.2319, 0.1133, 0.5794]], "relaxed_in": "r²SCAN", "starting_structure": "a calculated one from the Materials Project"}, "ground_state": {"method": "r²SCAN", "program": "our DFT code", "energy_above_hull_meV_per_atom": 36, "magnetic_order": "none"}, "notes_on_the_results": {"notes": ["VASP then ran HSE06 on two of the defect's structures and on the perfect cell, with the atoms held. Those are the states that were stable in r²SCAN or might become so, and the hybrid hasn't tested any other charge. The valence-band top is the perfect cell's highest level, moved by r²SCAN's step from its k-point to the true top, and the gap of 4.0 eV is HSE06's by our DFT code.", "As the Fermi level rises through the gap, the defect's charge goes from 0 to −1. (0/−1) lies 0.78 eV above the valence-band top and 3.20 eV below the conduction-band bottom. No positive state was found to be stable in the gap (but no starting structure put a second hole into the first one's distortion).", "Counting from the valence-band top, the study from r²SCAN's energies, in the same gap, has (0/−1) at 1.21 eV. That study's energy at a charge of 0 isn't plain r²SCAN's, whose self-interaction tends to spread a carrier. The trapped hole's energy is taken from its orbital, as calculated in the same structure without that carrier.", "At a charge of −1, it has 6 O at 1.91 to 2.00 Å, where Ge had 6 O at 1.87 to 1.94 Å. At a charge of 0, with one unpaired electron and 85% of the atoms' spin on two O, it has 6 O at 1.86 to 2.07 Å, where Ge had 6 O at 1.87 to 1.94 Å.", "With self-interaction taken out, the study in r²SCAN traps a hole 1.21 eV from the valence-band top, at a charge of 0. Methods can differ by half an eV or more on such a carrier, even on one structure.", "HSE06 often makes so wide a gap too narrow, by a few tenths of an eV or, in the widest, by over 2 eV, so levels may lie further from one edge or both than is given, and one just inside the true gap may be missed.", "The remaining notes are on the crystal's structure and ground state.", "The crystal lies 36 meV per atom above another structure of this formula, one from the Materials Project in space group P4_2/mnm."]}, "run_times": {"this_property": ["Our DFT code, r²SCAN single point (12 atoms, 96 k-points): 5 s on 4 vCPUs (AMD EPYC).", "Our DFT code, HSE06 single point (12 atoms, 108 k-points): 21 s on 16 vCPUs (AMD EPYC).", "Our DFT code, r²SCAN single point with band energies (12 atoms, 216 k-points, bands at 4 k-points): 8 s on 4 vCPUs (AMD EPYC).", "Our DFT code, r²SCAN DFPT Γ-point phonons, permittivity and Born charges with their ground state (12 atoms, 150 k-points, further k-points of its own for the field's response): 25 s on 16 vCPUs (AMD EPYC).", "pydefect, finite-size charge corrections, 15 runs: 2 to 4 s each on 4 vCPUs (AMD EPYC), summing to 43 s.", "Its runs, timed or not, include those on the perfect crystal, and the semilocal search for the defect's structures."]}}